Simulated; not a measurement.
{"material": "amorphous SiO₂/largely crystalline HfO₂ with an oxide layer of 75% Zr and 25% P", "family": "dipole layers between amorphous silica and largely crystalline hafnia", "design": {"dopant": "P", "codopant": "Zr", "share": 75}, "added_cations_1e14_per_cm2": {"P": 1.81, "Zr": 5.44}, "method": "Learned potentials made this structure. NEP89 quenched the two films, and PET-MAD relaxed them, and then, with every mass set to 25 u, melted the middle of the stack at 5000 K, held it at 3200 K for 4.5 ps, cooled it to 1400 K in 9 ps and then to 100 K, and relaxed it. r²SCAN at 500 eV (PAW, Γ point, dipole correction) then relaxed it for up to 12 steps, towards 0.12 eV/Å. Atoms tagged 0 stayed where the potentials put them, and those tagged 2 moved as one body. The undoped stacks' and crystalline oxides' values were calculated beforehand in the DFT code, with the same PAW files. A threshold shift is the vacuum step of a blank, which is the same stack with a layer of HfO₂, less this stack's. In trials with P alone, no chain of bonds joined the silica to the hafnia in 3 of 16 cells. The shift of such a cell is that of two separate faces with the oxide between them, and not of a bonded gate stack.", "check_against_measurements": "This method missed its check: for six elements, differences between mean shifts were 0.32 V off, where 0.25 was allowed and predicting no change gives 0.44. That supports a large change's direction, and not its size. The other quantities are unchecked. No measured shift was compared for P. No measured shift was compared for Zr.", "limits": "There is no silicon channel, gate metal or fixed charge, and the layer was put at the interface by hand. The potentials have no explicit long-range electrostatics. PET-MAD's energies favour large dipoles more than r²SCAN's do, so it probably exaggerates differences between layers. The slab's free faces can set its gap. The melt's height is fixed by an assumed volume for each oxide, which the added thickness mostly repeats.", "note": "This is one small glass. Its step scatters from glass to glass by 0.6 to 1.2 V, depending on the layer, so only the mean of many is a prediction. A state's shares are as the DFT code divides it among the atoms, and another division would give other shares.", "zero_of_the_shifts": "The blank only adds HfO₂ to HfO₂, which should shift nothing, yet its vacuum step lies 0.26 ± 0.05 V from that of the stack with no layer, for an unknown cause. So the zero of these shifts is unsure by about that much, and those from the blank were mostly more negative than the measured ones. This layer's mean shift is negative from the blank and positive from the stack with no layer, so the calculation doesn't show which way it moves a threshold.", "threshold_shift_of_all_cells_V": {"mean": -0.114, "standard_error": 0.075, "cells": 125, "mean_from_the_stack_with_no_layer": 0.138}, "r2SCAN": {"vacuum_step_hafnia_less_silica_eV": -1.045, "slab_gap_eV": 3.976, "highest_filled_state_shares": {"O": 0.95, "Si": 0.02, "Hf": 0.01, "Zr": 0.01, "P": 0.0}, "lowest_empty_state_shares": {"O": 0.36, "Si": 0.0, "Hf": 0.07, "Zr": 0.56, "P": 0.0}, "threshold_shift_V": -0.574, "largest_force_left_eV_per_angstrom": 0.092, "dopants": {"P": {"effective_coordination_number": 3.97, "oxygen_bond_angstrom": 1.535, "share_of_its_oxygens_on_Si": 0.38, "share_of_its_oxygens_on_Hf": 0.12}, "Zr": {"effective_coordination_number": 5.26, "oxygen_bond_angstrom": 2.075, "share_of_its_oxygens_on_Si": 0.24, "share_of_its_oxygens_on_Hf": 0.56}}, "Si_O_Si_bridges": 43, "oxygens_on_one_Si": 10, "O_O_bonds": 0}, "structure_from_the_learned_potentials": {"cell_angstrom": [10.5, 10.5, 30.0], "elements": "O O O O O O Si Si O Si Si O Si Si O O O Si O O O O O Si O Si O O O O O O Si O O Si Si Si O Si O O O O Si O O O Si O O Si Si Si O Si O O O Si O Si O O O Si O O O Si O O O Hf O Hf O O Hf O O O O O Hf Hf O O O O O O Hf O Hf O O O O Hf O O O O O O Hf Hf Hf Hf O O Hf O O O Hf Hf O O O Hf O O O Hf Hf Hf O Hf O O O Hf Hf O O Hf O O O O O Hf Zr O O Zr O P O Zr O O Zr O P O O Zr O O O O O O Zr O O", "tags": "0100101101011100000011111000011001011101100101010000111000100011111111112112211222121222121121121111222111121211222221222121222221211211121121111111111111111111111111111", "positions_angstrom": [[6.141, 8.973, 7.686], [0.404, 4.086, 13.301], [9.391, 1.949, 9.446], [10.166, 5.298, 6.64], [0.76, 8.808, 12.552], [6.963, 2.756, 8.798], [8.346, 3.192, 9.528], [2.163, 9.087, 15.717], [1.742, 6.793, 5.868], [4.484, 8.623, 10.825], [8.683, 5.002, 7.246], [8.638, 0.714, 11.503], [9.356, 4.135, 13.766], [2.354, 9.072, 12.75], [5.403, 3.307, 6.84], [3.148, 7.397, 8.044], [1.824, 9.548, 8.369], [3.17, 6.574, 6.64], [3.683, 3.306, 8.818], [4.172, 9.455, 9.435], [5.518, 9.326, 11.898], [9.053, 4.528, 15.286], [9.199, 7.331, 11.599], [3.514, 3.589, 10.486], [5.113, 7.232, 10.392], [0.199, 6.823, 6.39], [8.494, 9.266, 6.962], [4.538, 7.1, 5.911], [6.724, 8.22, 5.39], [3.657, 2.218, 11.344], [2.874, 4.57, 13.596], [7.877, 6.436, 7.024], [0.592, 8.653, 8.956], [2.1, 4.238, 11.028], [10.077, 9.801, 9.439], [9.019, 0.435, 9.92], [0.312, 7.503, 11.679], [6.388, 8.751, 13.158], [7.638, 0.006, 9.2], [7.938, 6.384, 12.003], [5.702, 8.857, 14.661], [3.407, 5.007, 6.891], [8.854, 4.558, 8.819], [0.888, 7.687, 10.19], [5.357, 8.448, 6.329], [8.521, 5.201, 12.897], [4.016, 9.436, 6.671], [5.578, 3.663, 14.608], [8.147, 7.855, 6.18], [7.968, 3.675, 6.56], [6.979, 1.038, 6.853], [7.304, 10.127, 7.673], [3.136, 1.541, 12.722], [5.588, 5.726, 10.259], [2.82, 8.762, 14.27], [4.506, 4.257, 7.807], [0.11, 7.644, 7.792], [5.345, 5.358, 8.72], [6.848, 7.23, 12.858], [3.329, 9.028, 8.119], [9.567, 7.525, 5.412], [6.842, 2.643, 7.188], [8.022, 3.263, 11.101], [8.871, 2.603, 13.476], [1.954, 2.088, 13.604], [8.068, 2.077, 12.195], [4.704, 4.592, 11.01], [3.186, 8.177, 11.693], [7.138, 5.766, 10.733], [1.693, 4.795, 12.531], [1.09, 6.275, 12.338], [2.784, 0.046, 12.298], [10.374, 3.495, 24.608], [1.56, 6.323, 17.091], [10.422, 7.777, 20.695], [10.372, 10.186, 23.082], [5.122, 9.067, 22.795], [6.711, 5.159, 20.951], [5.142, 6.53, 20.377], [5.122, 6.345, 22.596], [5.123, 3.816, 22.786], [6.87, 3.496, 24.605], [1.76, 10.445, 19.118], [8.622, 9.071, 22.79], [5.152, 1.278, 20.507], [6.872, 4.934, 23.076], [10.375, 6.302, 24.548], [10.37, 1.052, 24.559], [6.904, 2.44, 20.756], [1.621, 9.066, 22.791], [10.367, 5.238, 20.765], [3.46, 5.162, 20.901], [1.621, 7.593, 24.179], [10.372, 10.474, 20.91], [3.426, 3.813, 19.26], [8.623, 3.82, 22.793], [9.393, 0.438, 15.342], [10.208, 5.484, 17.705], [7.69, 9.656, 13.496], [6.936, 9.279, 19.192], [5.13, 1.094, 22.598], [8.622, 6.348, 22.593], [3.369, 8.742, 24.61], [6.834, 7.74, 20.605], [3.428, 7.725, 20.571], [3.804, 6.411, 16.516], [6.822, 3.877, 19.308], [1.622, 2.346, 24.184], [8.626, 6.736, 20.437], [5.122, 7.595, 24.182], [3.444, 10.428, 20.961], [8.007, 5.574, 18.9], [10.374, 4.932, 23.076], [3.373, 6.299, 24.551], [1.627, 6.343, 22.593], [10.37, 8.743, 24.606], [3.372, 10.18, 23.081], [10.367, 9.345, 19.203], [6.871, 6.302, 24.55], [6.872, 8.744, 24.608], [8.623, 1.1, 22.598], [1.654, 1.369, 20.522], [1.624, 3.813, 22.789], [0.542, 2.189, 16.168], [3.373, 3.493, 24.606], [3.373, 4.932, 23.076], [8.621, 7.598, 24.178], [5.124, 2.348, 24.18], [3.375, 1.051, 24.551], [8.675, 1.454, 20.517], [1.618, 1.093, 22.601], [8.712, 8.114, 18.874], [5.183, 7.912, 18.62], [6.872, 10.186, 23.083], [0.007, 3.961, 19.194], [8.526, 0.103, 19.073], [3.388, 2.453, 20.766], [8.623, 2.348, 24.185], [5.126, 10.417, 18.991], [10.44, 2.503, 20.75], [6.877, 1.053, 24.558], [1.559, 7.914, 18.763], [6.825, 10.421, 20.956], [1.645, 6.666, 20.467], [3.394, 9.26, 19.179], [8.718, 3.02, 18.999], [1.646, 2.796, 18.935], [7.497, 10.245, 15.366], [5.134, 2.69, 18.973], [0.18, 0.71, 16.155], [6.514, 2.02, 12.783], [5.096, 4.743, 16.469], [6.519, 6.412, 16.234], [6.864, 9.277, 17.007], [5.179, 7.985, 16.518], [5.048, 5.18, 18.749], [5.748, 2.238, 14.122], [1.935, 5.326, 18.906], [3.391, 9.171, 16.82], [8.264, 5.428, 16.853], [3.461, 3.621, 16.742], [4.396, 1.552, 13.841], [6.425, 1.418, 15.231], [10.45, 0.003, 17.461], [1.416, 0.022, 15.469], [6.89, 3.991, 17.161], [2.067, 3.425, 15.158], [1.082, 7.98, 16.111], [1.264, 5.086, 15.67]]}, "structure_after_r2SCAN": {"cell_angstrom": [10.5, 10.5, 30.0], "elements": "O O O O O O Si Si O Si Si O Si Si O O O Si O O O O O Si O Si O O O O O O Si O O Si Si Si O Si O O O O Si O O O Si O O Si Si Si O Si O O O Si O Si O O O Si O O O Si O O O Hf O Hf O O Hf O O O O O Hf Hf O O O O O O Hf O Hf O O O O Hf O O O O O O Hf Hf Hf Hf O O Hf O O O Hf Hf O O O Hf O O O Hf Hf Hf O Hf O O O Hf Hf O O Hf O O O O O Hf Zr O O Zr O P O Zr O O Zr O P O O Zr O O O O O O Zr O O", "tags": "0100101101011100000011111000011001011101100101010000111000100011111111112112211222121222121121121111222111121211222221222121222221211211121121111111111111111111111111111", "positions_angstrom": [[6.141, 8.973, 7.686], [0.282, 4.013, 12.99], [9.391, 1.949, 9.446], [10.166, 5.298, 6.64], [0.832, 8.748, 12.536], [6.963, 2.756, 8.798], [8.345, 3.19, 9.534], [2.291, 8.873, 15.586], [1.742, 6.793, 5.868], [4.54, 8.601, 10.784], [8.683, 5.002, 7.246], [8.64, 0.683, 11.489], [9.347, 4.051, 13.703], [2.439, 8.972, 12.684], [5.403, 3.307, 6.84], [3.148, 7.397, 8.044], [1.824, 9.548, 8.369], [3.17, 6.574, 6.64], [3.683, 3.306, 8.818], [4.172, 9.455, 9.435], [5.547, 9.329, 11.859], [9.266, 4.423, 15.252], [9.269, 7.186, 11.64], [3.517, 3.575, 10.468], [5.23, 7.244, 10.342], [0.199, 6.823, 6.39], [8.494, 9.266, 6.962], [4.538, 7.1, 5.911], [6.724, 8.22, 5.39], [3.639, 2.184, 11.298], [2.844, 4.36, 13.493], [7.877, 6.436, 7.024], [0.592, 8.653, 8.956], [2.085, 4.209, 10.93], [10.077, 9.801, 9.439], [9.023, 0.433, 9.914], [0.373, 7.431, 11.683], [6.43, 8.747, 13.1], [7.638, 0.006, 9.2], [7.949, 6.31, 12.012], [5.748, 8.814, 14.59], [3.407, 5.007, 6.891], [8.854, 4.558, 8.819], [0.884, 7.664, 10.174], [5.357, 8.448, 6.329], [8.384, 5.132, 12.989], [4.016, 9.436, 6.671], [5.697, 3.624, 14.509], [8.147, 7.855, 6.18], [7.968, 3.675, 6.56], [6.979, 1.038, 6.853], [7.304, 10.127, 7.673], [3.092, 1.486, 12.649], [5.612, 5.706, 10.26], [2.976, 8.555, 14.152], [4.506, 4.257, 7.807], [0.11, 7.644, 7.792], [5.345, 5.358, 8.72], [6.879, 7.232, 12.797], [3.329, 9.028, 8.119], [9.567, 7.525, 5.412], [6.842, 2.643, 7.188], [8.008, 3.231, 11.107], [8.769, 2.534, 13.495], [1.842, 1.956, 13.486], [8.024, 2.02, 12.177], [4.696, 4.591, 11.006], [3.232, 8.096, 11.587], [7.162, 5.697, 10.732], [1.668, 4.696, 12.454], [1.215, 6.242, 12.338], [2.901, -0.048, 12.273], [10.55, 3.265, 24.449], [1.745, 6.108, 16.959], [10.604, 7.56, 20.541], [10.548, 9.955, 22.924], [5.299, 8.837, 22.636], [6.86, 4.921, 20.799], [5.316, 6.312, 20.242], [5.298, 6.115, 22.437], [5.299, 3.585, 22.627], [7.047, 3.266, 24.446], [1.909, 10.235, 18.96], [8.798, 8.84, 22.631], [5.329, 1.062, 20.348], [7.048, 4.704, 22.917], [10.551, 6.071, 24.389], [10.546, 0.822, 24.4], [7.09, 2.207, 20.606], [1.798, 8.835, 22.632], [10.557, 5.016, 20.621], [3.633, 4.939, 20.745], [1.798, 7.363, 24.02], [10.547, 10.254, 20.754], [3.603, 3.583, 19.094], [8.8, 3.59, 22.635], [9.502, 0.379, 15.236], [10.392, 5.358, 17.615], [7.731, 9.658, 13.435], [7.108, 9.056, 19.053], [5.306, 0.864, 22.44], [8.799, 6.117, 22.434], [3.546, 8.511, 24.451], [7.016, 7.506, 20.451], [3.599, 7.505, 20.428], [3.954, 6.249, 16.392], [7.017, 3.642, 19.164], [1.799, 2.116, 24.025], [8.822, 6.521, 20.3], [5.298, 7.364, 24.023], [3.608, 10.205, 20.802], [8.244, 5.304, 18.813], [10.551, 4.702, 22.917], [3.549, 6.068, 24.393], [1.803, 6.112, 22.435], [10.547, 8.512, 24.448], [3.548, 9.949, 22.922], [10.538, 9.107, 19.05], [7.048, 6.072, 24.392], [7.049, 8.513, 24.449], [8.8, 0.87, 22.44], [1.822, 1.154, 20.367], [1.8, 3.583, 22.631], [0.776, 1.931, 16.159], [3.55, 3.262, 24.448], [3.55, 4.701, 22.918], [8.798, 7.367, 24.019], [5.3, 2.118, 24.022], [3.551, 0.82, 24.392], [8.861, 1.223, 20.363], [1.795, 0.863, 22.442], [8.874, 7.867, 18.699], [5.344, 7.714, 18.486], [7.049, 9.955, 22.924], [0.167, 3.743, 19.045], [8.716, -0.134, 18.921], [3.568, 2.224, 20.595], [8.799, 2.117, 24.026], [5.289, 10.208, 18.838], [10.613, 2.294, 20.605], [7.053, 0.823, 24.4], [1.743, 7.687, 18.613], [7.001, 10.192, 20.795], [1.834, 6.433, 20.317], [3.551, 9.045, 19.042], [8.9, 2.762, 18.837], [1.81, 2.588, 18.792], [7.593, 10.22, 15.308], [5.33, 2.478, 18.824], [0.329, 0.485, 16.02], [6.446, 1.893, 12.705], [5.287, 4.623, 16.408], [6.679, 6.312, 16.141], [7.014, 9.138, 16.879], [5.323, 7.85, 16.394], [5.233, 4.984, 18.602], [5.738, 2.182, 14.062], [2.129, 5.108, 18.753], [3.498, 8.996, 16.698], [8.449, 5.355, 16.772], [3.691, 3.425, 16.684], [4.291, 1.661, 13.854], [6.376, 1.312, 15.152], [10.609, -0.354, 17.249], [1.515, -0.214, 15.254], [7.096, 3.872, 17.025], [2.284, 3.158, 15.105], [1.23, 7.736, 15.948], [1.42, 4.749, 15.63]]}, "run_times": ["melt and quench of 2 cells with the learned potential PET-MAD, 64 runs (169 atoms): 2,249 to 5,240 s each on 4 vCPUs (AMD EPYC, Intel Xeon).", "r²SCAN relaxation, 126 runs (169 atoms): 118 to 813 s each on 16 vCPUs (AMD EPYC, Intel Xeon).", "HSE06 single point, 3 runs (169 atoms): 500 to 731 s each on 16 vCPUs (AMD EPYC)."]}